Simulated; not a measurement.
{"formula": "Y2Ni3IrAs4", "space_group": "P-4m2", "property": "Mössbauer parameters", "of": {"nucleus": "193Ir"}, "method": {"name": "r²SCAN", "program": "dft", "known_error": "These runs use the DFT code's usual PAW data, as the ground state did."}, "notes": ["The hyperfine field rests on the calculated magnetic order, leaves out its orbital and dipolar parts, which can be as large, and isn't given as a value. It has hardly been tested at this nucleus, and may be several times off.", "Spin–orbit coupling is left out, which can move the gradients at and beside Ir. In our tests it moved some heavy elements' by next to nothing, and Bi's in Bi₂Se₃ by over half.", "The gradients are those of the magnetic state, whose order, uneven filling of the orbitals or slight distortion can give a site a gradient or an asymmetry that the structure's symmetry forbids."], "caution": "The crystal's structure or ground state is in some doubt; see the notes after the results.", "structure": {"cell": {"a": 4.169, "c": 9.425}, "sites": [["Y", "2g", 0, 0.5, 0.2538], ["Ni", "1a", 0, 0, 0], ["Ni", "2g", 0, 0.5, 0.6171], ["Ir", "1b", 0.5, 0.5, 0], ["As", "1c", 0.5, 0.5, 0.5], ["As", "1d", 0, 0, 0.5], ["As", "2g", 0, 0.5, 0.8609]], "relaxed_in": "r²SCAN", "starting_structure": "a calculated one from the Alexandria database"}, "values": {"sites": {"Ir": {"isomer_shift_mm_per_s": -0.7, "quadrupole_splitting_mm_per_s": -1.71, "Vzz_1e21_V_per_m2": -11.1, "asymmetry": 0, "Vzz_axis": "along c", "contact_hyperfine_field_T": null}}}, "ground_state": {"method": "r²SCAN", "program": "dft", "energy_above_hull_meV_per_atom": 98, "magnetic_order": "antiferromagnetic", "kind_of_order_is_decided_in_this_method": false}, "notes_on_the_results": {"notes": ["The parameters are for atoms at rest. Velocities are for the γ ray of 73 keV. The splitting has the sign of eQVzz, for the ground level's tabulated quadrupole moment Q of +751 mb (Stone, IAEA, INDC(NDS)-0833, 2021).", "At Ir the calculation gives a contact hyperfine field of size 1.1 T.", "By Löwdin's projections in the DFT code, Ir's d orbitals hold 8.19 electrons, and dxy + dx²−y² − (dxz + dyz)/2 − dz² is −0.05, with z along the axis of Vzz. These counts move charge from anions to cations, so they compare only between sites with like neighbours, and to about 0.03 electron. A positive imbalance makes Vzz more positive, but uneven p orbitals, which aren't counted, often outweigh it.", "The isomer shift is against Ir metal, from the density at the nucleus by a straight line that is fitted to the measured shifts of 7 sites. So few sites make the known error itself unsure, and five of them are complex ions, which we calculated in salts of our own choice.", "The remaining notes are on the crystal's structure and ground state.", "The magnetic order is undecided, since the lowest states are too close to rank with confidence. DFT often gives a metal weak moments that the real one lacks, so this one's may not be real."]}, "run_times": {"this_property": ["r²SCAN single point with electric field gradients (20 atoms, 576 k-points, spin-polarised): 2.9 min on 16 vCPUs (Intel Xeon).", "r²SCAN single point with electric field gradients on a coarser k-mesh as a check (20 atoms, 288 k-points, spin-polarised): 9.0 min on 4 vCPUs (Intel Xeon).", "r²SCAN single point (20 atoms, 288 k-points, spin-polarised): 67 s on 16 vCPUs (AMD EPYC).", "Together these used 1.7 vCPU-hours."]}}